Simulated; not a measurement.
{"formula": "Ag3Au6Ga", "space_group": "P2_1/m", "property": "electric field gradients and quadrupole couplings", "method": {"name": "r²SCAN", "program": "dft", "known_error": "These runs use's own PAW data, which differ from the ground state's."}, "notes": ["The gradients are for atoms at rest. Vzz is the tensor's principal value of largest size. A coupling is the size of eQVzz/h, for the isotope's tabulated quadrupole moment Q (Stone, IAEA, INDC(NDS)-0833, 2021). A site's number counts its element's sites in the structure's order.", "Spin–orbit coupling is left out, which can move the gradients at and beside Au. In our tests it moved some heavy elements' by next to nothing, and Bi's in Bi₂Se₃ by over half."], "caution": "Some of these results are doubtful; see the notes after them.", "structure": {"cell": {"a": 9.178, "b": 4.131, "c": 9.169, "beta": 92.52}, "sites": [["Ag", "2e", 0.0547, 0.25, 0.3997], ["Ag", "2e", 0.2535, 0.25, 0.0186], ["Ag", "2e", 0.841, 0.25, 0.7905], ["Au", "2e", 0.1401, 0.25, 0.7089], ["Au", "2e", 0.3781, 0.25, 0.3371], ["Au", "2e", 0.5492, 0.25, 0.889], ["Au", "2e", 0.6574, 0.25, 0.1843], ["Au", "2e", 0.7498, 0.25, 0.4892], ["Au", "2e", 0.9524, 0.25, 0.0943], ["Ga", "2e", 0.4229, 0.25, 0.6249]], "relaxed_in": "r²SCAN", "starting_structure": "a calculated one from the Alexandria database"}, "values": {"sites": {"Ag1": {"Vzz_1e21_V_per_m2": 1.76, "asymmetry": 0.59}, "Ag2": {"Vzz_1e21_V_per_m2": 2.32, "asymmetry": 0.28}, "Ag3": {"Vzz_1e21_V_per_m2": 2.49, "asymmetry": 0.1}, "Au1": {"Vzz_1e21_V_per_m2": -4.71, "asymmetry": 0.51, "Vzz_axis": "along b", "isotope": "197Au", "quadrupole_coupling_size_MHz": 62.3, "highest_NQR_line_MHz": 32.5}, "Au2": {"Vzz_1e21_V_per_m2": 9.08, "asymmetry": 0.83, "Vzz_axis": "at 45° to its shortest bond (to Ga)", "isotope": "197Au", "quadrupole_coupling_size_MHz": 120, "highest_NQR_line_MHz": 66.6}, "Au3": {"Vzz_1e21_V_per_m2": 3.77, "asymmetry": 0.81, "Vzz_axis": "at 70° to its shortest bond (to Ga)", "isotope": "197Au", "quadrupole_coupling_size_MHz": 49.8, "highest_NQR_line_MHz": 27.5}, "Au4": {"Vzz_1e21_V_per_m2": -5.92, "asymmetry": 0.5, "Vzz_axis": "at 78° to its shortest bond (to Ga)", "isotope": "197Au", "quadrupole_coupling_size_MHz": 78.3, "highest_NQR_line_MHz": 40.8}, "Au5": {"Vzz_1e21_V_per_m2": 8.26, "asymmetry": 0.77, "Vzz_axis": "at 53° to its shortest bond (to Ga)", "isotope": "197Au", "quadrupole_coupling_size_MHz": 109, "highest_NQR_line_MHz": 59.8}, "Au6": {"Vzz_1e21_V_per_m2": 4.6, "asymmetry": 0.43, "Vzz_axis": "at 79° to its shortest bond (to Au)", "isotope": "197Au", "quadrupole_coupling_size_MHz": 60.8, "highest_NQR_line_MHz": 31.3}, "Ga": {"Vzz_1e21_V_per_m2": -4.59, "asymmetry": 0.54, "isotope": "69Ga", "quadrupole_coupling_size_MHz": 19.0, "highest_NQR_line_MHz": 9.94}}}, "ground_state": {"method": "r²SCAN", "program": "dft", "energy_above_hull_meV_per_atom": 29, "magnetic_order": "none"}, "notes_on_the_results": {"notes": ["At Au1, a coarser mesh of k-points changes the gradient by 6%.", "At Au3, a coarser mesh of k-points changes the gradient by 7%.", "At Au4, a coarser mesh of k-points changes the gradient by 6%.", "At Au5, a coarser mesh of k-points changes the gradient by 6%.", "By Löwdin's projections in the DFT code, Au2's d orbitals hold 9.70 electrons, and dxy + dx²−y² − (dxz + dyz)/2 − dz² is 0.00, with z along the axis of Vzz; Au4's d orbitals hold 9.74 electrons, and dxy + dx²−y² − (dxz + dyz)/2 − dz² is −0.02, with z along the axis of Vzz; Au5's d orbitals hold 9.74 electrons, and dxy + dx²−y² − (dxz + dyz)/2 − dz² is −0.01, with z along the axis of Vzz. These counts move charge from anions to cations, so they compare only between sites with like neighbours, and to about 0.03 electron. A positive imbalance makes Vzz more positive, but uneven p orbitals, which aren't counted, often outweigh it.", "The gradient at Au1, Au2, Au3, Au4, Au5 and Au6 is less sure than the known error says. Those of linear gold(I) were 11 to 38% too small, and those of square-planar gold(III) up to 1.9 mm/s off, most of all where the measured one is near zero.", "At Ag1, Ag2, Ag3 and Ga, a coarser mesh of k-points may change the gradient by up to a quarter, or by 0.04 × 10²¹ V/m² where it is small.", "Where the asymmetry is near 1, Vzz's sign and axis say little."]}, "run_times": {"this_property": ["r²SCAN single point with electric field gradients (20 atoms, 550 k-points): 45 s on 16 vCPUs (Intel Xeon).", "r²SCAN single point with electric field gradients on a coarser k-mesh as a check (20 atoms, 256 k-points): 64 s on 16 vCPUs (Intel Xeon).", "r²SCAN single point (20 atoms, 256 k-points): 82 s on 16 vCPUs (Intel Xeon).", "Together these used 51 vCPU-minutes."]}}